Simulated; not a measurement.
{"formula": "Hf4FeCoP2", "space_group": "Pm", "property": "Bader charges", "method": {"name": "r²SCAN, with Bader's analysis of the density", "program": "our DFT code", "known_error": "In our tests on over 100 crystals, our DFT code's and VASP's mean charges of an element differed by 0.01 e in the median, and by about 0.3 e at most, in perchlorates, where our DFT code's match a calculation with all the electrons."}, "notes": ["A Bader charge is not an oxidation state: in a salt it's usually smaller, and in an alloy it also counts how the atoms share the space.", "Our own script averages the atoms' charges, and gives any maximum of the density on a bond between two like atoms of a non-metal or metalloid to those atoms.", "Electrons between the atoms, as in an electride, count as an atom's unless the density has a maximum there.", "The values leave out spin–orbit coupling.", "The remaining notes are on the crystal's structure and ground state.", "r²SCAN puts the magnetic metals Cr, Fe and Co too low in energy beside many of their compounds, so one that has been made can seem unstable, most of all where that element is among its competing phases.", "r²SCAN can give a metal moments that are too large, or that the real one lacks, and can choose the wrong order."], "values": {"mean_charges_e": {"Hf": 1.5, "Fe": -1.21, "Co": -1.44, "P": -1.68}, "mean_basin_volumes_Å3": {"Hf": 14.2, "Fe": 17.3, "Co": 16.9, "P": 19.5}}, "structure": {"cell": {"a": 5.197, "b": 3.549, "c": 7.46, "beta": 109.1}, "sites": [["Hf", "1a", 0, 0, 0], ["Hf", "1a", 0.476, 0, 0.4796], ["Hf", "1b", 0.0615, 0.5, 0.6356], ["Hf", "1b", 0.5502, 0.5, 0.1332], ["Fe", "1a", 0.4037, 0, 0.847], ["Co", "1b", 0.1339, 0.5, 0.2734], ["P", "1a", 0.9102, 0, 0.3492], ["P", "1b", 0.6382, 0.5, 0.7721]], "relaxed_in": "r²SCAN", "starting_structure": "a calculated one from the Open Quantum Materials Database"}, "ground_state": {"method": "r²SCAN", "program": "our DFT code", "energy_above_hull_meV_per_atom": 73, "magnetic_order": "antiferromagnetic"}, "run_times": {"this_property": ["Our DFT code, r²SCAN single point with Bader charges (16 atoms, 336 k-points, spin-polarised): 6.0 min on 16 vCPUs (Intel Xeon)."]}}